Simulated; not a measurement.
{"material": "amorphous Ti₀.₉Si₀.₁O₂ on 3C-SiC", "family": "amorphous insulators on silicon, germanium and other cubic channels", "design": {"channel": "3C-SiC", "host": "Ti", "guest": "Si", "share": 0.1, "nitrogen": 0}, "what": "one periodic stack of amorphous Ti₀.₉Si₀.₁O₂ and 3C-SiC(001), with two interfaces", "formula": "Ti25C60O76Si73", "method": "A stack is periodic, with two abrupt interfaces on 3C-SiC(001), and has no native oxide, interlayer, hydrogen or fixed charge. Both of the channel's faces end in Si. The insulator has just enough extra anions to take the electrons of the faces' cut bonds. The insulator was melted and quenched between the faces by the learned potential PET-MAD, with every mass set to 25 u, under restraints that keep the channel whole, its back bonds free of anions, the anions apart and the film unpolarised. Then r²SCAN relaxed it for up to about eight steps at one k-point, with the channel's inner planes held, and lined up the two sides by the potentials at their atoms. The insulator's edges are medians over 6 cells of the glass alone, which PET-MAD quenched and r²SCAN relaxed. They are from PBE0 with 1/ε∞ of exact exchange, in one snapshot of PET-MAD's zero-point and 300 K vibrations. The channel's edges are HSE06's at r²SCAN's lattice, with the valence edge raised as spin–orbit coupling raises r²SCAN's. The code is our DFT code, but for the channel's lattice and spin–orbit shift and the glass's ε∞, which are VASP's.", "check_against_measurements": {"summary": "This method failed its check, against internal photoemission from one group on 12 channels and photoemission from seven groups on silicon. Between channels, a change in the insulator's conduction edge over the channel's valence edge was 0.68 eV off (root mean square), where 0.5 was allowed and predicting no change gives 0.70. A change of insulator was 0.69 eV off for electrons, against 0.64, and 0.87 for holes, against 0.92. Without silica, both were about twice as far off as predicting no change. Against internal photoemission, the conduction edges of insulators other than silica lay 0.5 eV too low on silicon, on average, and 0.5 eV too high on germanium. Barriers for holes were 0.7 eV too high on average, and Al₂O₃'s and HfO₂'s on silicon 0.9 to 2.3 eV too high. Nine of the alloy channels weren't compared, SiGe among them. The channel's gap, which the barrier for electrons subtracts, is unchecked, as are the density, the permittivity and the bonds.", "properties": {}}, "caveats": ["The potential feels no long-range field, and it sets where the ions near the interface end up, and so the interface's dipole. Melting eight pairs again in r²SCAN moved their mean barriers by up to 0.7 eV, and the standard errors leave that out.", "A stack has a gap if r²SCAN gives it over 0.3 eV at its one k-point. The others are averaged in, and the mean is unsound if they are the majority.", "By our own rule, a cell is partly crystallised if its cations' strongest Bragg peak is over half a perfect crystal's. Glassy ones have 0.15 to 0.4 of it, and some lie between.", "The hybrid's gaps of these glasses can miss those of real films by about 2 eV either way. Silica's is 9.9 eV against a measured 8.9 (Afanas'ev and Stesmans, 2000)."], "this_stack": {"electron_barrier_ev": 1.05, "hole_barrier_ev": 1.73, "r2scan_gap_at_one_k_point_ev": 2.06}, "mean_of_all_stacks": {"electron_barrier_ev": 0.934, "hole_barrier_ev": 1.845, "percent_with_a_gap": 100.0}, "partly_crystallised": false, "strongest_bragg_peak_of_the_cations": 0.274, "mean_atom_of_the_channel_faces": {"bonds_to_insulator_anions": 2.0, "bonds_to_insulator_cations": 0.05, "bonds_along_the_face": 0.0, "share_with_under_four_bonds": 0.0}, "largest_force_left_ev_angstrom": 0.105, "quench_ps": 13.8, "structure_from_learned_potential": {"lattice_angstrom": [[8.708, 4.354, 0.0], [-4.354, 8.708, 0.0], [0.0, 0.0, 30.512]], "sites_fractional": [["Si", 0.0308, 0.009, 0.4318], ["Si", 0.3122, 0.1036, 0.4238], ["Si", 0.2288, 0.4038, 0.4291], ["Si", 0.5118, 0.5052, 0.4249], ["Si", 0.3798, 0.7929, 0.4235], ["Si", 0.6628, 0.8924, 0.433], ["Si", 0.589, 0.1962, 0.4248], ["Si", 0.8658, 0.3043, 0.4326], ["Si", 0.8013, 0.6015, 0.4276], ["Si", 0.0942, 0.6998, 0.4266], ["C", 0.2567, 0.2543, 0.3911], ["C", 0.3474, 0.9492, 0.3896], ["C", 0.4477, 0.6485, 0.3898], ["C", 0.5514, 0.3503, 0.3906], ["C", 0.6449, 0.0438, 0.3932], ["C", 0.7458, 0.7553, 0.3952], ["C", 0.8461, 0.4498, 0.3923], ["C", 0.9507, 0.1552, 0.3985], ["C", 0.0492, 0.8553, 0.3933], ["C", 0.1499, 0.546, 0.3938], ["Si", 0.0998, 0.204, 0.3583], ["Si", 0.1972, 0.9007, 0.3557], ["Si", 0.2979, 0.5977, 0.356], ["Si", 0.4023, 0.3017, 0.3552], ["Si", 0.499, 0.9977, 0.3556], ["Si", 0.5996, 0.7017, 0.3566], ["Si", 0.7005, 0.4001, 0.3557], ["Si", 0.8003, 0.0975, 0.359], ["Si", 0.897, 0.8041, 0.3584], ["Si", 0.9996, 0.4969, 0.3576], ["C", 0.15, 0.05, 0.3211], ["C", 0.45, 0.15, 0.3211], ["C", 0.35, 0.45, 0.3211], ["C", 0.65, 0.55, 0.3211], ["C", 0.55, 0.85, 0.3211], ["C", 0.85, 0.95, 0.3211], ["C", 0.75, 0.25, 0.3211], ["C", 0.05, 0.35, 0.3211], ["C", 0.95, 0.65, 0.3211], ["C", 0.25, 0.75, 0.3211], ["Si", 0.0, 0.0, 0.2854], ["Si", 0.3, 0.1, 0.2854], ["Si", 0.2, 0.4, 0.2854], ["Si", 0.5, 0.5, 0.2854], ["Si", 0.4, 0.8, 0.2854], ["Si", 0.7, 0.9, 0.2854], ["Si", 0.6, 0.2, 0.2854], ["Si", 0.9, 0.3, 0.2854], ["Si", 0.8, 0.6, 0.2854], ["Si", 0.1, 0.7, 0.2854], ["C", 0.25, 0.25, 0.2497], ["C", 0.35, 0.95, 0.2497], ["C", 0.45, 0.65, 0.2497], ["C", 0.55, 0.35, 0.2497], ["C", 0.65, 0.05, 0.2497], ["C", 0.75, 0.75, 0.2497], ["C", 0.85, 0.45, 0.2497], ["C", 0.95, 0.15, 0.2497], ["C", 0.05, 0.85, 0.2497], ["C", 0.15, 0.55, 0.2497], ["Si", 0.1, 0.2, 0.214], ["Si", 0.2, 0.9, 0.214], ["Si", 0.3, 0.6, 0.214], ["Si", 0.4, 0.3, 0.214], ["Si", 0.5, 1.0, 0.214], ["Si", 0.6, 0.7, 0.214], ["Si", 0.7, 0.4, 0.214], ["Si", 0.8, 0.1, 0.214], ["Si", 0.9, 0.8, 0.214], ["Si", 1.0, 0.5, 0.214], ["C", 0.15, 0.05, 0.1784], ["C", 0.45, 0.15, 0.1784], ["C", 0.35, 0.45, 0.1784], ["C", 0.65, 0.55, 0.1784], ["C", 0.55, 0.85, 0.1784], ["C", 0.85, 0.95, 0.1784], ["C", 0.75, 0.25, 0.1784], ["C", 0.05, 0.35, 0.1784], ["C", 0.95, 0.65, 0.1784], ["C", 0.25, 0.75, 0.1784], ["Si", 0.0, 0.0, 0.1427], ["Si", 0.3, 0.1, 0.1427], ["Si", 0.2, 0.4, 0.1427], ["Si", 0.5, 0.5, 0.1427], ["Si", 0.4, 0.8, 0.1427], ["Si", 0.7, 0.9, 0.1427], ["Si", 0.6, 0.2, 0.1427], ["Si", 0.9, 0.3, 0.1427], ["Si", 0.8, 0.6, 0.1427], ["Si", 0.1, 0.7, 0.1427], ["C", 0.25, 0.25, 0.107], ["C", 0.35, 0.95, 0.107], ["C", 0.45, 0.65, 0.107], ["C", 0.55, 0.35, 0.107], ["C", 0.65, 0.05, 0.107], ["C", 0.75, 0.75, 0.107], ["C", 0.85, 0.45, 0.107], ["C", 0.95, 0.15, 0.107], ["C", 0.05, 0.85, 0.107], ["C", 0.15, 0.55, 0.107], ["Si", 0.1019, 0.2036, 0.0705], ["Si", 0.1999, 0.9032, 0.0721], ["Si", 0.2966, 0.5999, 0.0719], ["Si", 0.3964, 0.3003, 0.07], ["Si", 0.5038, 0.9998, 0.0708], ["Si", 0.6018, 0.6976, 0.0731], ["Si", 0.6993, 0.398, 0.0719], ["Si", 0.7947, 0.0987, 0.0695], ["Si", 0.8966, 0.8015, 0.0714], ["Si", 0.0005, 0.5006, 0.0722], ["C", 0.1511, 0.0535, 0.0338], ["C", 0.4533, 0.1502, 0.0339], ["C", 0.3394, 0.4521, 0.0335], ["C", 0.6497, 0.5486, 0.0378], ["C", 0.553, 0.843, 0.0372], ["C", 0.8413, 0.9476, 0.0323], ["C", 0.7452, 0.2507, 0.0338], ["C", 0.0498, 0.3536, 0.035], ["C", 0.9494, 0.6509, 0.0377], ["C", 0.2476, 0.7528, 0.0376], ["Si", 0.9953, 0.0047, 0.0004], ["Si", 0.309, 0.0822, 0.9993], ["Si", 0.1795, 0.428, 0.9948], ["Si", 0.4949, 0.5113, 0.0035], ["Si", 0.4033, 0.7878, 0.0047], ["Si", 0.6963, 0.8627, 0.9958], ["Si", 0.591, 0.2314, 0.9955], ["Si", 0.9006, 0.2969, 0.0012], ["Si", 0.8049, 0.5849, 0.0032], ["Si", 0.0926, 0.7186, 0.0033], ["O", 0.8396, 0.4228, 0.7724], ["Ti", 0.5302, 0.864, 0.7545], ["Ti", 0.0088, 0.493, 0.7483], ["O", 0.6474, 0.1146, 0.5571], ["Ti", 0.8267, 0.5354, 0.8324], ["O", 0.5139, 0.834, 0.4508], ["O", 0.6862, 0.6562, 0.635], ["O", 0.1357, 0.4752, 0.6296], ["O", 0.9851, 0.2178, 0.5409], ["O", 0.5114, 0.6907, 0.7697], ["O", 0.8588, 0.9499, 0.5602], ["O", 0.3938, 0.7805, 0.6228], ["O", 0.5117, 0.3852, 0.5225], ["O", 0.6438, 0.4046, 0.6858], ["O", 0.7652, 0.7039, 0.8221], ["Ti", 0.7972, 0.6104, 0.5855], ["O", 0.7501, 0.4289, 0.5804], ["Ti", 0.7086, 0.3206, 0.7345], ["O", 0.1503, 0.341, 0.4705], ["O", 0.8161, 0.8755, 0.6714], ["O", 0.1968, 0.7443, 0.5608], ["Ti", 0.993, 0.0295, 0.535], ["O", 0.7151, 0.932, 0.4816], ["Ti", 0.5071, 0.3845, 0.8264], ["O", 0.6486, 0.1057, 0.6614], ["O", 0.735, 0.9006, 0.7551], ["O", 0.7626, 0.7199, 0.9753], ["O", 0.3568, 0.9254, 0.9769], ["O", 0.7162, 0.7165, 0.545], ["Ti", 0.4809, 0.0326, 0.9323], ["O", 0.5021, 0.9696, 0.8011], ["O", 0.135, 0.5844, 0.9747], ["O", 0.1253, 0.4128, 0.848], ["O", 0.5551, 0.8399, 0.6891], ["O", 0.5295, 0.2889, 0.6048], ["O", 0.6135, 0.9087, 0.9525], ["Si", 0.2278, 0.1262, 0.598], ["O", 0.7223, 0.2381, 0.4538], ["O", 0.2729, 0.251, 0.5677], ["O", 0.5252, 0.4012, 0.7656], ["O", 0.0476, 0.8596, 0.976], ["Ti", 0.4013, 0.5457, 0.7565], ["Ti", 0.1666, 0.9052, 0.7804], ["O", 0.9965, 0.617, 0.7997], ["Ti", 0.8831, 0.8083, 0.7855], ["O", 0.6316, 0.9057, 0.6075], ["Ti", 0.0389, 0.3821, 0.5182], ["Ti", 0.5596, 0.0901, 0.6127], ["O", 0.234, 0.7702, 0.8093], ["O", 0.3361, 0.1529, 0.9525], ["O", 0.4161, 0.9907, 0.8796], ["O", 0.1709, 0.6322, 0.8849], ["Ti", 0.9821, 0.7619, 0.6797], ["O", 0.2495, 0.0529, 0.8068], ["Ti", 0.3476, 0.7678, 0.6795], ["Si", 0.3978, 0.0583, 0.8308], ["O", 0.2397, 0.7481, 0.4514], ["Ti", 0.3628, 0.4126, 0.5587], ["O", 0.6704, 0.4303, 0.8458], ["Ti", 0.084, 0.4759, 0.9013], ["Ti", 0.1019, 0.6049, 0.5853], ["O", 0.1809, 0.0574, 0.4523], ["Ti", 0.33, 0.8663, 0.5749], ["O", 0.1297, 0.1706, 0.6377], ["O", 0.9484, 0.6542, 0.4517], ["O", 0.4456, 0.2158, 0.8385], ["O", 0.4722, 0.8874, 0.5389], ["O", 0.9471, 0.151, 0.9757], ["O", 0.3792, 0.5221, 0.8236], ["O", 0.9027, 0.3895, 0.4769], ["O", 0.8506, 0.199, 0.7143], ["O", 0.1628, 0.7717, 0.6663], ["Ti", 0.1651, 0.3349, 0.6659], ["O", 0.416, 0.519, 0.6037], ["O", 0.0748, 0.3487, 0.7163], ["O", 0.4496, 0.1498, 0.4517], ["O", 0.1642, 0.0037, 0.5672], ["O", 0.3671, 0.0439, 0.6136], ["O", 0.9928, 0.9171, 0.8133], ["O", 0.5424, 0.3807, 0.9751], ["O", 0.9064, 0.5205, 0.8861], ["Ti", 0.7479, 0.0523, 0.7114], ["O", 0.333, 0.8758, 0.7318], ["O", 0.9611, 0.5392, 0.5501], ["O", 0.6537, 0.5526, 0.4516], ["O", 0.1591, 0.3568, 0.9474], ["O", 0.4059, 0.5879, 0.6939], ["O", 0.3722, 0.4627, 0.4512], ["O", 0.4479, 0.651, 0.9767], ["O", 0.203, 0.4891, 0.5399], ["O", 0.6157, 0.1578, 0.9489], ["Si", 0.6707, 0.8138, 0.6505], ["O", 0.854, 0.4434, 0.9764], ["O", 0.2111, 0.5346, 0.7598], ["Ti", 0.6711, 0.8982, 0.5396], ["Ti", 0.6422, 0.3059, 0.5548], ["O", 0.952, 0.6907, 0.6165], ["O", 0.6243, 0.1552, 0.7438], ["O", 0.9395, 0.6014, 0.7063], ["Ti", 0.1902, 0.5869, 0.8272], ["Ti", 0.4857, 0.4367, 0.6541], ["O", 0.3528, 0.3274, 0.6748], ["O", 0.9643, 0.972, 0.4784], ["O", 0.0173, 0.8434, 0.7362]]}, "structure_after_r2scan": {"lattice_angstrom": [[8.708, 4.354, 0.0], [-4.354, 8.708, 0.0], [0.0, 0.0, 30.512]], "sites_fractional": [["Si", 0.0333, 0.0096, 0.4315], ["Si", 0.3142, 0.1043, 0.4233], ["Si", 0.2325, 0.4058, 0.4275], ["Si", 0.5135, 0.5047, 0.4248], ["Si", 0.383, 0.7944, 0.4237], ["Si", 0.6672, 0.8895, 0.4322], ["Si", 0.5899, 0.1953, 0.4244], ["Si", 0.8688, 0.3009, 0.4346], ["Si", 0.8025, 0.6019, 0.4272], ["Si", 0.0968, 0.6996, 0.4263], ["C", 0.2584, 0.2545, 0.3906], ["C", 0.3484, 0.9494, 0.3896], ["C", 0.4491, 0.6489, 0.3902], ["C", 0.5527, 0.3502, 0.3906], ["C", 0.6465, 0.0425, 0.3932], ["C", 0.7472, 0.754, 0.3945], ["C", 0.8493, 0.4477, 0.3939], ["C", 0.9522, 0.1547, 0.3989], ["C", 0.0504, 0.8552, 0.3935], ["C", 0.1526, 0.5473, 0.3933], ["Si", 0.1007, 0.2038, 0.3584], ["Si", 0.1981, 0.9009, 0.3558], ["Si", 0.2998, 0.5986, 0.3559], ["Si", 0.4036, 0.302, 0.355], ["Si", 0.5, 0.9974, 0.3557], ["Si", 0.6002, 0.7015, 0.3565], ["Si", 0.7024, 0.3997, 0.3563], ["Si", 0.8012, 0.0977, 0.3592], ["Si", 0.8982, 0.8039, 0.3582], ["Si", 0.0007, 0.4967, 0.3579], ["C", 0.15, 0.05, 0.3211], ["C", 0.45, 0.15, 0.3211], ["C", 0.35, 0.45, 0.3211], ["C", 0.65, 0.55, 0.3211], ["C", 0.55, 0.85, 0.3211], ["C", 0.85, 0.95, 0.3211], ["C", 0.75, 0.25, 0.3211], ["C", 0.05, 0.35, 0.3211], ["C", 0.95, 0.65, 0.3211], ["C", 0.25, 0.75, 0.3211], ["Si", 0.0, 0.0, 0.2854], ["Si", 0.3, 0.1, 0.2854], ["Si", 0.2, 0.4, 0.2854], ["Si", 0.5, 0.5, 0.2854], ["Si", 0.4, 0.8, 0.2854], ["Si", 0.7, 0.9, 0.2854], ["Si", 0.6, 0.2, 0.2854], ["Si", 0.9, 0.3, 0.2854], ["Si", 0.8, 0.6, 0.2854], ["Si", 0.1, 0.7, 0.2854], ["C", 0.25, 0.25, 0.2497], ["C", 0.35, 0.95, 0.2497], ["C", 0.45, 0.65, 0.2497], ["C", 0.55, 0.35, 0.2497], ["C", 0.65, 0.05, 0.2497], ["C", 0.75, 0.75, 0.2497], ["C", 0.85, 0.45, 0.2497], ["C", 0.95, 0.15, 0.2497], ["C", 0.05, 0.85, 0.2497], ["C", 0.15, 0.55, 0.2497], ["Si", 0.1, 0.2, 0.214], ["Si", 0.2, 0.9, 0.214], ["Si", 0.3, 0.6, 0.214], ["Si", 0.4, 0.3, 0.214], ["Si", 0.5, 1.0, 0.214], ["Si", 0.6, 0.7, 0.214], ["Si", 0.7, 0.4, 0.214], ["Si", 0.8, 0.1, 0.214], ["Si", 0.9, 0.8, 0.214], ["Si", 1.0, 0.5, 0.214], ["C", 0.15, 0.05, 0.1784], ["C", 0.45, 0.15, 0.1784], ["C", 0.35, 0.45, 0.1784], ["C", 0.65, 0.55, 0.1784], ["C", 0.55, 0.85, 0.1784], ["C", 0.85, 0.95, 0.1784], ["C", 0.75, 0.25, 0.1784], ["C", 0.05, 0.35, 0.1784], ["C", 0.95, 0.65, 0.1784], ["C", 0.25, 0.75, 0.1784], ["Si", 0.0, 0.0, 0.1427], ["Si", 0.3, 0.1, 0.1427], ["Si", 0.2, 0.4, 0.1427], ["Si", 0.5, 0.5, 0.1427], ["Si", 0.4, 0.8, 0.1427], ["Si", 0.7, 0.9, 0.1427], ["Si", 0.6, 0.2, 0.1427], ["Si", 0.9, 0.3, 0.1427], ["Si", 0.8, 0.6, 0.1427], ["Si", 0.1, 0.7, 0.1427], ["C", 0.25, 0.25, 0.107], ["C", 0.35, 0.95, 0.107], ["C", 0.45, 0.65, 0.107], ["C", 0.55, 0.35, 0.107], ["C", 0.65, 0.05, 0.107], ["C", 0.75, 0.75, 0.107], ["C", 0.85, 0.45, 0.107], ["C", 0.95, 0.15, 0.107], ["C", 0.05, 0.85, 0.107], ["C", 0.15, 0.55, 0.107], ["Si", 0.1022, 0.2029, 0.0704], ["Si", 0.2004, 0.9028, 0.0718], ["Si", 0.2968, 0.6001, 0.0721], ["Si", 0.3971, 0.2997, 0.0701], ["Si", 0.5037, 0.9995, 0.0707], ["Si", 0.6022, 0.6976, 0.073], ["Si", 0.6994, 0.3979, 0.0719], ["Si", 0.7952, 0.0983, 0.0695], ["Si", 0.8969, 0.8008, 0.0711], ["Si", 0.0009, 0.5004, 0.0721], ["C", 0.152, 0.0529, 0.0336], ["C", 0.4527, 0.1498, 0.0337], ["C", 0.3409, 0.4524, 0.0344], ["C", 0.6502, 0.5484, 0.0379], ["C", 0.5536, 0.8429, 0.0373], ["C", 0.8418, 0.9471, 0.0323], ["C", 0.7456, 0.2503, 0.034], ["C", 0.0507, 0.3533, 0.0349], ["C", 0.9503, 0.65, 0.0376], ["C", 0.2478, 0.752, 0.0375], ["Si", 0.9959, 0.0038, 0.0004], ["Si", 0.3096, 0.0812, 0.9986], ["Si", 0.184, 0.4281, 0.9966], ["Si", 0.4958, 0.5104, 0.0039], ["Si", 0.4042, 0.7864, 0.005], ["Si", 0.6975, 0.8618, 0.996], ["Si", 0.5919, 0.2301, 0.996], ["Si", 0.9003, 0.2967, 0.0013], ["Si", 0.8053, 0.5844, 0.0034], ["Si", 0.0932, 0.7171, 0.0031], ["O", 0.8986, 0.4099, 0.7716], ["Ti", 0.5863, 0.8483, 0.7555], ["Ti", 0.0698, 0.4784, 0.749], ["O", 0.6954, 0.0993, 0.5565], ["Ti", 0.885, 0.5243, 0.832], ["O", 0.5167, 0.8388, 0.451], ["O", 0.7379, 0.6425, 0.6358], ["O", 0.1817, 0.4544, 0.6309], ["O", 0.0329, 0.2043, 0.5439], ["O", 0.5692, 0.6746, 0.7707], ["O", 0.9092, 0.9369, 0.5603], ["O", 0.4529, 0.7614, 0.6237], ["O", 0.5546, 0.3691, 0.5222], ["O", 0.6966, 0.3868, 0.6856], ["O", 0.8198, 0.6891, 0.8202], ["Ti", 0.8441, 0.5971, 0.5856], ["O", 0.7995, 0.4152, 0.5783], ["Ti", 0.7693, 0.3084, 0.734], ["O", 0.1468, 0.3466, 0.4677], ["O", 0.8701, 0.8602, 0.6723], ["O", 0.2547, 0.7178, 0.5624], ["Ti", 0.0406, 0.0179, 0.5339], ["O", 0.7347, 0.9125, 0.4802], ["Ti", 0.5661, 0.3691, 0.8266], ["O", 0.6945, 0.087, 0.6639], ["O", 0.7898, 0.8882, 0.7555], ["O", 0.7638, 0.719, 0.9756], ["O", 0.3603, 0.9239, 0.977], ["O", 0.7634, 0.7037, 0.5457], ["Ti", 0.4862, 0.0295, 0.9322], ["O", 0.5531, 0.9534, 0.802], ["O", 0.1374, 0.5822, 0.9745], ["O", 0.1673, 0.4075, 0.848], ["O", 0.6093, 0.8228, 0.6901], ["O", 0.59, 0.2729, 0.6056], ["O", 0.6184, 0.9071, 0.952], ["Si", 0.2796, 0.1044, 0.5983], ["O", 0.7231, 0.2334, 0.4533], ["O", 0.333, 0.2286, 0.5693], ["O", 0.5823, 0.3869, 0.766], ["O", 0.0481, 0.8585, 0.9762], ["Ti", 0.4587, 0.5305, 0.7569], ["Ti", 0.223, 0.8893, 0.7784], ["O", 0.0535, 0.6061, 0.7993], ["Ti", 0.9409, 0.7954, 0.7849], ["O", 0.6866, 0.8932, 0.6083], ["Ti", 0.0556, 0.3729, 0.5187], ["Ti", 0.6112, 0.0758, 0.6134], ["O", 0.2896, 0.7581, 0.8095], ["O", 0.3376, 0.1457, 0.9508], ["O", 0.436, 0.9809, 0.8779], ["O", 0.2296, 0.6214, 0.8862], ["Ti", 0.0382, 0.7434, 0.6787], ["O", 0.3021, 0.0447, 0.8013], ["Ti", 0.4053, 0.7488, 0.6802], ["Si", 0.4442, 0.0458, 0.8291], ["O", 0.242, 0.7486, 0.4513], ["Ti", 0.4033, 0.3957, 0.5575], ["O", 0.7321, 0.4121, 0.8445], ["Ti", 0.1275, 0.4731, 0.9021], ["Ti", 0.1515, 0.5847, 0.5862], ["O", 0.184, 0.0597, 0.4525], ["Ti", 0.3829, 0.8462, 0.5764], ["O", 0.1823, 0.1481, 0.6384], ["O", 0.9512, 0.6508, 0.4512], ["O", 0.5018, 0.2001, 0.8371], ["O", 0.5223, 0.8701, 0.5406], ["O", 0.9487, 0.1508, 0.9762], ["O", 0.4358, 0.5053, 0.825], ["O", 0.9012, 0.3661, 0.4833], ["O", 0.9064, 0.1896, 0.7111], ["O", 0.2194, 0.7524, 0.6665], ["Ti", 0.2166, 0.3132, 0.6665], ["O", 0.4583, 0.4967, 0.6035], ["O", 0.1368, 0.3303, 0.7188], ["O", 0.4509, 0.1499, 0.4514], ["O", 0.2162, 0.9845, 0.5666], ["O", 0.4194, 0.0237, 0.6149], ["O", 0.0487, 0.9045, 0.8127], ["O", 0.5415, 0.379, 0.9758], ["O", 0.9531, 0.5228, 0.8876], ["Ti", 0.8039, 0.04, 0.7116], ["O", 0.3891, 0.8576, 0.7322], ["O", 0.0042, 0.5389, 0.5492], ["O", 0.6552, 0.5533, 0.4512], ["O", 0.1807, 0.3548, 0.9491], ["O", 0.4619, 0.5688, 0.6943], ["O", 0.3753, 0.4601, 0.4517], ["O", 0.4488, 0.6495, 0.9771], ["O", 0.2342, 0.4581, 0.5413], ["O", 0.6177, 0.1565, 0.9494], ["Si", 0.7246, 0.8004, 0.6512], ["O", 0.8531, 0.4429, 0.9768], ["O", 0.2696, 0.5216, 0.7608], ["Ti", 0.7203, 0.8862, 0.5395], ["Ti", 0.6909, 0.2914, 0.5526], ["O", 0.003, 0.6739, 0.6175], ["O", 0.6882, 0.1432, 0.7462], ["O", 0.0007, 0.5826, 0.7057], ["Ti", 0.2499, 0.5738, 0.829], ["Ti", 0.5373, 0.4163, 0.6531], ["O", 0.4053, 0.3076, 0.6738], ["O", 0.9741, 0.9749, 0.4794], ["O", 0.0733, 0.8274, 0.7358]]}, "definitions": "The barrier for holes is the channel's valence edge less the insulator's, and that for electrons is the insulator's conduction edge less the channel's. By our own rule, the glass's valence edge passes over one filled level for every 20 anions, which in oxides usually puts it 0.2 to 0.7 eV under the highest, and with nitrogen can put it further. Its conduction edge passes over up to as many empty levels that are spread over fewer than ten atoms.", "run_times": ["r²SCAN and HSE06 on the channel's crystal in our DFT code (8 atoms): 9 s on 16 vCPUs (AMD EPYC).", "melt, quench and vibrations of the glass with PET-MAD, 6 runs (108 atoms): 3,238 to 3,544 s each on 4 vCPUs (AMD EPYC).", "r²SCAN relaxation of the glass in our DFT code, 6 runs (108 atoms): 211 to 749 s each on 16 vCPUs (AMD EPYC, Intel Xeon).", "levels of the glass in our DFT code, once with HSE06 and twice with dielectric-dependent PBE0, 6 runs (108 atoms): 334 to 877 s each on 16 vCPUs (AMD EPYC, Intel Xeon).", "melt and quench of the insulator on the channel with PET-MAD, 10 runs (234 atoms): 900 to 1,662 s each on 16 vCPUs (AMD EPYC, Intel Xeon).", "r²SCAN relaxation of the stack in our DFT code, 10 runs (234 atoms): 97 to 421 s each on 16 vCPUs (AMD EPYC, Intel Xeon)."]}